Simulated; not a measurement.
{"formula": "C2H8NO3P", "space_group": "P2_12_12_1", "property": "refractive index and optical absorption", "method": {"name": "r²SCAN+rVV10 by independent particles, moved to HSE06's gap, without excitons, local fields, phonons or spin–orbit coupling", "program": "dft", "known_error": "In our tests on three crystals of molecules or rare-gas atoms the refractive index was 6 to 9% too high, partly because their relaxed cells are denser than the measured ones."}, "notes": ["The onsets rest on HSE06's gap, which is too narrow in such crystals, and leave out excitons, which lower a real edge and so take back much of that error, or reverse it. In our two tests, that gap lay 0.3 and 0.4 eV above the measured edge of absorption.", "The remaining notes are on the crystal's structure and ground state.", "In a crystal of molecules, the gap in r²SCAN+rVV10 was typically 35 to 45% narrower than by G₀W₀ in our tests."], "structure": {"cell": {"a": 4.787, "b": 10.084, "c": 10.487}, "sites": [["C", "4a", 0.1228, 0.1979, 0.3503], ["C", "4a", 0.2382, 0.2147, 0.2164], ["H", "4a", 0.0314, 0.5106, 0.8664], ["H", "4a", 0.0265, 0.8477, 0.3875], ["H", "4a", 0.0334, 0.7883, 0.7184], ["H", "4a", 0.1047, 0.705, 0.1491], ["H", "4a", 0.1578, 0.4188, 0.2312], ["H", "4a", 0.1836, 0.1012, 0.3877], ["H", "4a", 0.206, 0.2737, 0.4142], ["H", "4a", 0.177, 0.6292, 0.5969], ["P", "4a", 0.1273, 0.0814, 0.1086], ["O", "4a", 0.1617, 0.1287, 0.9732], ["O", "4a", 0.1624, 0.5371, 0.3545], ["O", "4a", 0.1696, 0.0368, 0.6434], ["N", "4a", 0.1642, 0.3466, 0.1603]], "relaxed_in": "r²SCAN+rVV10", "starting_structure": "a measured one from the Crystallography Open Database"}, "values": {"refractive_index_at_long_wavelengths": 1.56, "electronic_permittivity": 2.44, "refractive_index_at_589_nm": 1.57, "refractive_index_at_589_nm_by_polarisation": {"along a": 1.58, "along b": 1.56, "along c": 1.58}, "birefringence_at_long_wavelengths": 0.022, "birefringence_at_589_nm": 0.022, "abbe_number": 76, "onset_of_direct_absorption_at_1_per_μm_eV": 7.8, "onset_above_band_gap_eV": 0.3, "onset_of_direct_absorption_at_10_per_μm_eV": 8.51, "direct_absorption_at_589_nm_per_μm": 0, "efficiency_of_an_ideal_solar_cell_0.5_μm_thick_by_direct_absorption_percent": 0.0}, "ground_state": {"method": "r²SCAN+rVV10", "program": "dft", "energy_above_hull_meV_per_atom": 70, "magnetic_order": "none"}, "notes_on_the_results": {"notes": ["Every transition is moved up by 1.19 eV, which makes the least direct gap 7.58 eV, as in HSE06. The band gap in HSE06 is 7.50 eV, and without phonons nothing is absorbed between the two.", "The transition across r²SCAN+rVV10's least direct gap, at Γ, is forbidden or nearly so: its Kane energy 2|p|²/m is under 0.01 eV. The first transition at that point whose mean Kane energy is 1 eV or more lies 1.08 eV higher.", "Some polarisation reaches 1 per μm at 7.68 eV, and at 7.93 eV all of them do, a spread of 0.25 eV. By axis, it is first reached at 7.68 eV along a, 7.78 eV along b and 7.93 eV along c.", "Up to 15 eV, the mean ε₂, smoothed by 0.1 eV, has a peak of 3.2 at 12.7 eV."]}, "run_times": {"this_property": ["HSE06 single point with band energies (60 atoms, 12 k-points, bands at 6 k-points): 31 s on 16 vCPUs (AMD EPYC).", "r²SCAN+rVV10 single point with independent-particle optics (60 atoms, 32 k-points, 228 bands, k·p interpolation between the k-points): 42 s on 16 vCPUs (AMD EPYC).", "r²SCAN+rVV10 single point with independent-particle optics (60 atoms, 32 k-points, 1 k-point for the optics, 98 empty bands): 33 s on 16 vCPUs (AMD EPYC).", "Together these used 28 vCPU-minutes."]}}